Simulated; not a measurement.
{"formula": "Sr5Ge5Si2", "space_group": "C2/m", "property": "electric field gradients and quadrupole couplings", "method": {"name": "r²SCAN", "program": "dft", "known_error": "In our tests on 74 crystals, 83 quadrupole couplings of various elements lay typically 10% from the measured ones, and within 25% four times in five, though small ones can be far off."}, "notes": ["The gradients are for atoms at rest. Vzz is the tensor's principal value of largest size. A coupling is the size of eQVzz/h, for the isotope's tabulated quadrupole moment Q (Stone, IAEA, INDC(NDS)-0833, 2021). A site's number counts its element's sites in the structure's order."], "caution": "Some of these results are doubtful; see the notes after them.", "structure": {"cell": {"a": 16.187, "b": 4.003, "c": 11.987, "beta": 124.29}, "sites": [["Sr", "2a", 0, 0, 0], ["Sr", "4i", 0.3118, 0, 0.4174], ["Sr", "4i", 0.3767, 0, 0.1803], ["Ge", "2c", 0, 0, 0.5], ["Ge", "4i", 0.07, 0, 0.3236], ["Ge", "4i", 0.3024, 0, 0.8648], ["Si", "4i", 0.3797, 0, 0.7433]], "relaxed_in": "r²SCAN", "starting_structure": "a calculated one from the Alexandria database"}, "values": {"sites": {"Sr1": {"Vzz_1e21_V_per_m2": 2.29, "asymmetry": 0.54, "isotope": "87Sr", "quadrupole_coupling_size_MHz": 16.9, "highest_NQR_line_MHz": 2.75}, "Sr2": {"Vzz_1e21_V_per_m2": 3.62, "asymmetry": 0.06, "isotope": "87Sr", "quadrupole_coupling_size_MHz": 26.7, "highest_NQR_line_MHz": 4.45}, "Sr3": {"Vzz_1e21_V_per_m2": -2.97, "asymmetry": 0.77, "isotope": "87Sr", "quadrupole_coupling_size_MHz": 21.9, "highest_NQR_line_MHz": 3.47}, "Ge1": {"Vzz_1e21_V_per_m2": 19.9, "asymmetry": 0.73, "Vzz_axis": "towards a neighbouring Ge", "isotope": "73Ge", "quadrupole_coupling_size_MHz": 94.4, "highest_NQR_line_MHz": 15.0}, "Ge2": {"Vzz_1e21_V_per_m2": -8.59, "asymmetry": 0.51, "Vzz_axis": "at 89° to its shortest bond (to Si)", "isotope": "73Ge", "quadrupole_coupling_size_MHz": 40.7, "highest_NQR_line_MHz": 6.64}, "Ge3": {"Vzz_1e21_V_per_m2": -6.38, "asymmetry": 0.09, "Vzz_axis": "at 83° to its shortest bond (to Si)", "isotope": "73Ge", "quadrupole_coupling_size_MHz": 30.2, "highest_NQR_line_MHz": 5.04}, "Si": {"Vzz_1e21_V_per_m2": -2.12, "asymmetry": 0.19}}}, "ground_state": {"method": "r²SCAN", "program": "dft", "energy_above_hull_meV_per_atom": 92, "magnetic_order": "none"}, "notes_on_the_results": {"notes": ["At Ge3, a coarser mesh of k-points changes the gradient by 7%.", "By Löwdin's projections, Ge1's p orbital along the axis of Vzz holds 0.63 electrons, and the two across it 1.04 each on average; Ge2's p orbital along the axis of Vzz holds 1.15 electrons, and the two across it 0.89 each on average; Ge3's p orbital along the axis of Vzz holds 1.10 electrons, and the two across it 0.95 each on average. These counts move charge from anions to cations, so they compare only between sites with like neighbours, and to about 0.03 electron. In our tests such counts followed large changes of a gradient, but not always those of about 10%.", "At Sr1, Sr2, Sr3 and Si, a coarser mesh of k-points may change the gradient by up to a quarter, or by 0.04 × 10²¹ V/m² where it is small."]}, "run_times": {"this_property": ["r²SCAN single point with electric field gradients, 2 runs (12 atoms): 14 s (300 k-points) and 22 s (640 k-points) on 16 vCPUs.", "r²SCAN single point (12 atoms, 300 k-points): 27 s on 16 vCPUs (Intel Xeon).", "Together these used 17 vCPU-minutes."]}}